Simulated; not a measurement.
{"material": "amorphous SiO₂/largely crystalline HfO₂ with an oxide layer of 50% Mg and 50% Po, at 10.9×10¹⁴ cations/cm²", "family": "thinner and thicker dipole layers between amorphous silica and largely crystalline hafnia", "design": {"dopant": "Mg", "codopant": "Po", "share": 50, "cations": 12}, "added_cations_1e14_per_cm2": {"Mg": 5.44, "Po": 5.44}, "method": "Learned potentials made this structure. NEP89 quenched the two films, and PET-MAD relaxed them, and then, with every mass set to 25 u, melted the middle of the stack at 5000 K, held it at 3200 K for 4.5 ps, cooled it to 1400 K in 9 ps and then to 100 K, and relaxed it. r²SCAN at 500 eV (PAW, Γ point, dipole correction) then relaxed it for up to 12 steps, towards 0.12 eV/Å. Atoms tagged 0 stayed where the potentials put them, and those tagged 2 moved as one body. The undoped stacks' and crystalline oxides' values were calculated beforehand in the DFT code, with the same PAW files. A threshold shift is the vacuum step of a blank, which is the same stack with a layer of HfO₂, less this stack's. The blank's layer has as many cations as this one. What HSE06 adds to the blank is taken from a blank with eight. No cell was tested for whether bonds still join the silica to the hafnia.", "check_against_measurements": "At this dose the method failed its check. With La, Al and Y, mean shifts from the blank were 0.37 V off, where predicting no shift gives 0.29, though the three came out in the measured order. From the stack with no layer, which wasn't the check's zero, they were 0.20 V off. The measured values were interpolated or scaled from other doses, and the other elements and quantities are unchecked at this one. Measured with Mg alone, in other stacks: −0.2 V (Ritzenthaler et al., ICICDT 2015) and −0.5 V (Sato et al., VLSI Symposium 2008), both at unknown doses. No measured shift was compared for Po.", "limits": "There is no silicon channel, gate metal or fixed charge, and the layer was put at the interface by hand. The potentials have no explicit long-range electrostatics. PET-MAD's energies favour large dipoles more than r²SCAN's do, so it probably exaggerates differences between layers. The slab's free faces can set its gap. The melt's height is fixed by an assumed volume for each oxide, which the added thickness mostly repeats.", "note": "This is one small glass. Its step scatters from glass to glass by 0.6 to 1.2 V, depending on the layer, so only the mean of many is a prediction. A state's shares are as the DFT code divides it among the atoms, and another division would give other shares.", "zero_of_the_shifts": "The blank only adds HfO₂ to HfO₂, which should shift nothing, yet its vacuum step lies 0.41 ± 0.05 V from that of the stack with no layer, for an unknown cause. So the zero of these shifts is unsure by about that much, and those from the blank were mostly more negative than the measured ones.", "threshold_shift_of_all_cells_V": {"mean": -0.661, "standard_error": 0.072, "cells": 127, "mean_from_the_stack_with_no_layer": -0.252}, "r2SCAN": {"vacuum_step_hafnia_less_silica_eV": -0.953, "slab_gap_eV": 2.643, "highest_filled_state_shares": {"O": 0.93, "Si": 0.0, "Hf": 0.04, "Po": 0.0, "Mg": 0.02}, "lowest_empty_state_shares": {"O": 0.47, "Si": 0.03, "Hf": 0.0, "Po": 0.5, "Mg": 0.01}, "threshold_shift_V": -0.857, "largest_force_left_eV_per_angstrom": 0.104, "dopants": {"Mg": {"effective_coordination_number": 4.49, "oxygen_bond_angstrom": 2.034, "share_of_its_oxygens_on_Si": 0.5, "share_of_its_oxygens_on_Hf": 0.27}, "Po": {"effective_coordination_number": 3.5, "oxygen_bond_angstrom": 2.077, "share_of_its_oxygens_on_Si": 0.42, "share_of_its_oxygens_on_Hf": 0.21}}, "Si_O_Si_bridges": 40, "oxygens_on_one_Si": 16, "O_O_bonds": 0}, "structure_from_the_learned_potentials": {"cell_angstrom": [10.5, 10.5, 30.0], "elements": "O Si Si Si O O O Si O O O Si Si O Si O Si Si Si O Si O O Si O O O Si Si O O O O O Si O O Si O O Si O O O O Si O O Si O O O O Si O Si O O O Si Si O O Si O O O O O O O O Hf O O Hf O O O O Hf O O Hf Hf O Hf O O O Hf O Hf O O O O O Hf O Hf O O O Hf O O Hf O O Hf Hf O O Hf O O O O Hf Hf O O O O Hf O Hf O O Hf O O O Hf O O O Hf O Hf O O Hf Po Mg O O Po O Mg O O O Po Mg O Po O O O O Po Mg O Mg O O Mg O O O Po O", "tags": "111000111110010001101110010110011100010110000011001010110000011100100001212122111212211222111112212121112212111121222211221111222212112222221121111111111111111111111111111111", "positions_angstrom": [[4.527, 2.573, 12.163], [4.427, 4.089, 11.494], [6.62, 7.102, 9.254], [1.159, 3.825, 6.05], [6.919, 7.622, 6.066], [6.469, 1.469, 6.287], [10.473, 4.189, 9.993], [10.098, 4.184, 11.546], [9.602, 0.564, 13.274], [7.98, 1.103, 11.281], [4.222, 0.17, 12.6], [8.874, 3.632, 6.375], [10.361, 4.846, 8.551], [7.571, 6.97, 12.964], [3.841, 4.795, 5.854], [1.033, 4.197, 7.637], [7.846, 0.888, 6.964], [7.185, 1.439, 9.907], [2.405, 0.141, 9.466], [4.77, 3.497, 5.455], [7.334, 4.478, 10.579], [10.384, 0.449, 10.686], [7.904, 3.646, 15.873], [8.081, 8.376, 6.949], [1.217, 0.791, 8.287], [8.542, 4.629, 11.658], [1.856, 8.238, 7.467], [6.389, 0.804, 15.809], [0.235, 9.349, 10.522], [8.982, 2.022, 6.669], [10.392, 9.069, 8.919], [5.569, 4.606, 14.679], [6.096, 7.655, 10.716], [6.53, 9.22, 13.071], [2.26, 1.358, 7.184], [3.602, 4.779, 7.453], [3.718, 9.927, 8.677], [9.506, 1.193, 11.798], [2.317, 4.683, 5.261], [7.417, 3.061, 9.815], [4.402, 1.131, 11.338], [7.567, 8.204, 8.509], [1.594, 2.268, 6.035], [10.159, 4.002, 5.424], [4.715, 6.122, 5.532], [6.066, 3.047, 6.338], [2.366, 5.405, 14.898], [5.649, 1.047, 10.28], [0.318, 7.854, 7.943], [0.245, 6.421, 8.717], [1.868, 9.432, 10.391], [8.157, 9.908, 6.408], [3.49, 4.994, 12.315], [4.162, 3.597, 8.395], [10.142, 2.665, 12.026], [6.236, 7.708, 12.378], [7.372, 3.883, 5.814], [3.384, 2.216, 7.996], [7.768, 0.681, 8.55], [3.17, 9.232, 7.301], [5.41, 7.195, 6.542], [4.068, 3.944, 9.933], [7.422, 5.732, 9.599], [9.473, 3.722, 16.339], [5.585, 6.609, 8.057], [2.811, 0.039, 6.408], [3.031, 1.234, 10.476], [9.612, 7.793, 6.822], [8.996, 4.578, 7.698], [4.389, 8.449, 6.61], [5.712, 3.369, 7.91], [10.498, 9.748, 15.245], [4.243, 10.424, 24.31], [10.334, 8.593, 11.87], [5.716, 10.425, 22.925], [3.318, 10.43, 20.631], [2.951, 8.682, 24.682], [8.236, 6.924, 22.731], [7.102, 8.672, 21.118], [1.787, 5.07, 21.017], [0.606, 1.665, 19.357], [8.239, 3.424, 22.732], [7.109, 1.622, 21.065], [4.243, 3.425, 24.313], [6.827, 5.178, 23.216], [4.692, 3.467, 18.813], [0.484, 5.177, 19.343], [5.71, 6.926, 22.923], [0.144, 1.674, 24.733], [0.144, 8.676, 24.735], [5.927, 1.668, 19.274], [4.653, 10.32, 18.981], [8.514, 3.392, 20.651], [9.912, 10.49, 18.765], [4.316, 5.132, 20.764], [2.99, 10.426, 22.724], [5.391, 8.674, 24.738], [1.844, 8.628, 21.055], [9.495, 3.424, 24.313], [4.391, 8.695, 20.958], [1.577, 5.179, 23.211], [1.848, 1.702, 20.998], [1.963, 10.334, 19.172], [1.897, 3.405, 18.876], [1.58, 1.677, 23.21], [0.459, 6.928, 22.92], [7.252, 7.116, 19.039], [6.83, 1.675, 23.218], [10.274, 4.065, 14.876], [1.816, 1.004, 16.99], [5.844, 8.692, 19.528], [8.521, 6.97, 20.615], [5.715, 3.426, 22.926], [7.103, 5.26, 21.032], [1.58, 8.677, 23.208], [0.464, 10.427, 22.919], [0.142, 5.176, 24.735], [5.389, 5.176, 24.739], [9.634, 8.736, 20.769], [3.234, 3.439, 20.441], [9.493, 6.926, 24.312], [8.241, 10.419, 22.732], [1.869, 6.822, 19.158], [10.03, 2.261, 16.74], [9.732, 5.024, 17.25], [8.516, 10.43, 20.568], [2.988, 3.427, 22.728], [9.498, 10.423, 24.312], [8.202, 5.178, 24.686], [8.204, 1.677, 24.687], [0.652, 8.581, 19.326], [2.948, 5.181, 24.682], [6.19, 1.717, 17.137], [1.183, 8.642, 17.315], [6.829, 8.676, 23.216], [2.984, 6.935, 22.726], [0.463, 3.428, 22.92], [2.952, 1.678, 24.681], [4.24, 6.927, 24.311], [5.392, 1.675, 24.738], [3.253, 6.897, 20.601], [4.388, 1.712, 20.681], [8.202, 8.675, 24.689], [5.876, 5.211, 19.308], [1.094, 10.254, 13.683], [8.053, 6.335, 17.306], [4.849, 7.401, 13.182], [2.08, 1.634, 14.252], [8.354, 8.7, 14.163], [6.027, 4.557, 11.558], [9.567, 0.274, 16.728], [7.762, 10.428, 15.797], [8.275, 7.466, 15.716], [9.67, 1.571, 20.842], [7.155, 3.705, 13.96], [4.115, 5.75, 13.916], [9.975, 3.358, 19.245], [0.554, 5.888, 14.327], [4.704, 7.021, 19.105], [9.871, 6.944, 19.002], [3.972, 2.788, 15.739], [6.346, 5.283, 17.403], [2.83, 9.688, 16.965], [4.257, 1.605, 14.103], [2.72, 9.285, 14.87], [4.586, 9.264, 13.9], [9.607, 5.218, 20.832], [0.54, 5.152, 12.427], [5.504, 3.648, 16.76], [7.163, 3.37, 19.219], [7.136, 10.379, 19.116], [5.046, 10.489, 15.401], [1.998, 2.782, 15.976], [6.322, 1.873, 14.46]]}, "structure_after_r2SCAN": {"cell_angstrom": [10.5, 10.5, 30.0], "elements": "O Si Si Si O O O Si O O O Si Si O Si O Si Si Si O Si O O Si O O O Si Si O O O O O Si O O Si O O Si O O O O Si O O Si O O O O Si O Si O O O Si Si O O Si O O O O O O O O Hf O O Hf O O O O Hf O O Hf Hf O Hf O O O Hf O Hf O O O O O Hf O Hf O O O Hf O O Hf O O Hf Hf O O Hf O O O O Hf Hf O O O O Hf O Hf O O Hf O O O Hf O O O Hf O Hf O O Hf Po Mg O O Po O Mg O O O Po Mg O Po O O O O Po Mg O Mg O O Mg O O O Po O", "tags": "111000111110010001101110010110011100010110000011001010110000011100100001212122111212211222111112212121112212111121222211221111222212112222221121111111111111111111111111111111", "positions_angstrom": [[4.619, 2.483, 12.119], [4.411, 4.014, 11.48], [6.632, 7.076, 9.226], [1.159, 3.825, 6.05], [6.919, 7.622, 6.066], [6.469, 1.469, 6.287], [10.448, 4.212, 10.0], [10.112, 4.191, 11.565], [9.644, 0.532, 13.255], [7.997, 1.191, 11.303], [4.223, 0.045, 12.475], [8.874, 3.632, 6.375], [10.361, 4.846, 8.551], [7.595, 6.778, 12.755], [3.841, 4.795, 5.854], [1.033, 4.197, 7.637], [7.846, 0.888, 6.964], [7.206, 1.444, 9.896], [2.4, 0.144, 9.456], [4.77, 3.497, 5.455], [7.332, 4.465, 10.551], [10.351, 0.432, 10.67], [7.95, 3.38, 15.508], [8.081, 8.376, 6.949], [1.217, 0.791, 8.287], [8.51, 4.489, 11.671], [1.856, 8.238, 7.467], [6.44, 0.418, 15.553], [0.22, 9.346, 10.498], [8.982, 2.022, 6.669], [10.392, 9.069, 8.919], [5.542, 4.235, 14.492], [6.014, 7.582, 10.645], [6.536, 9.024, 12.954], [2.26, 1.358, 7.184], [3.602, 4.779, 7.453], [3.718, 9.927, 8.677], [9.54, 1.211, 11.81], [2.317, 4.683, 5.261], [7.388, 3.061, 9.763], [4.432, 1.066, 11.27], [7.567, 8.204, 8.509], [1.594, 2.268, 6.035], [10.159, 4.002, 5.424], [4.715, 6.122, 5.532], [6.066, 3.047, 6.338], [2.386, 5.181, 14.957], [5.681, 0.988, 10.227], [0.318, 7.854, 7.943], [0.245, 6.421, 8.717], [1.856, 9.452, 10.406], [8.157, 9.908, 6.408], [3.417, 4.822, 12.333], [4.162, 3.597, 8.395], [10.234, 2.657, 12.005], [6.234, 7.523, 12.287], [7.372, 3.883, 5.814], [3.384, 2.216, 7.996], [7.768, 0.681, 8.55], [3.17, 9.232, 7.301], [5.41, 7.195, 6.542], [4.029, 3.914, 9.928], [7.477, 5.736, 9.598], [9.511, 3.338, 15.988], [5.585, 6.609, 8.057], [2.811, 0.039, 6.408], [3.042, 1.241, 10.451], [9.612, 7.793, 6.822], [8.996, 4.578, 7.698], [4.389, 8.449, 6.61], [5.712, 3.369, 7.91], [10.508, 9.379, 15.017], [4.474, 9.95, 23.975], [10.303, 8.554, 11.817], [5.946, 9.951, 22.59], [3.544, 9.964, 20.319], [3.181, 8.208, 24.347], [8.466, 6.449, 22.396], [7.328, 8.214, 20.779], [2.009, 4.563, 20.652], [0.817, 1.165, 19.041], [8.47, 2.95, 22.397], [7.343, 1.156, 20.724], [4.474, 2.95, 23.978], [7.058, 4.703, 22.882], [4.908, 3.029, 18.545], [0.681, 4.734, 19.028], [5.941, 6.452, 22.588], [0.375, 1.2, 24.398], [0.374, 8.202, 24.4], [6.15, 1.219, 18.984], [4.837, 9.858, 18.639], [8.757, 2.92, 20.322], [10.097, 10.028, 18.45], [4.538, 4.678, 20.469], [3.221, 9.951, 22.389], [5.622, 8.199, 24.403], [2.078, 8.15, 20.716], [9.726, 2.95, 23.978], [4.623, 8.243, 20.645], [1.808, 4.705, 22.876], [2.083, 1.258, 20.64], [2.165, 9.85, 18.868], [2.148, 2.935, 18.436], [1.811, 1.202, 22.875], [0.69, 6.454, 22.585], [7.464, 6.692, 18.712], [7.061, 1.2, 22.883], [10.37, 3.769, 14.605], [1.786, 0.674, 16.845], [6.05, 8.238, 19.208], [8.731, 6.515, 20.294], [5.946, 2.952, 22.591], [7.336, 4.818, 20.7], [1.81, 8.203, 22.874], [0.695, 9.952, 22.584], [0.372, 4.702, 24.401], [5.619, 4.702, 24.404], [9.862, 8.274, 20.447], [3.459, 2.984, 20.124], [9.724, 6.451, 23.978], [8.472, 9.944, 22.397], [2.079, 6.352, 18.831], [9.991, 1.867, 16.378], [9.848, 4.622, 16.926], [8.727, 9.96, 20.245], [3.219, 2.953, 22.394], [9.729, 9.948, 23.977], [8.432, 4.703, 24.351], [8.435, 1.203, 24.352], [0.86, 8.094, 19.017], [3.179, 4.707, 24.347], [6.367, 1.344, 16.87], [1.397, 8.171, 16.989], [7.059, 8.201, 22.881], [3.214, 6.46, 22.392], [0.693, 2.953, 22.585], [3.182, 1.204, 24.346], [4.471, 6.453, 23.976], [5.622, 1.2, 24.404], [3.469, 6.442, 20.278], [4.614, 1.246, 20.371], [8.432, 8.2, 24.354], [6.087, 4.766, 19.033], [1.118, 10.086, 13.542], [8.175, 5.95, 16.964], [4.881, 7.156, 13.118], [2.106, 1.358, 14.22], [8.442, 8.448, 13.915], [5.994, 4.54, 11.488], [9.578, -0.09, 16.492], [7.789, 10.005, 15.523], [8.579, 7.068, 15.373], [9.892, 1.097, 20.521], [7.063, 3.336, 13.695], [4.096, 5.54, 13.93], [10.231, 2.889, 18.913], [0.555, 5.673, 14.446], [4.905, 6.569, 18.796], [10.08, 6.484, 18.683], [3.993, 2.417, 15.727], [6.483, 4.892, 17.113], [2.911, 9.396, 16.707], [4.215, 1.357, 14.037], [2.724, 9.027, 14.596], [4.572, 9.046, 13.681], [9.828, 4.756, 20.504], [0.452, 5.252, 12.438], [5.613, 3.255, 16.544], [7.396, 2.924, 18.895], [7.342, 9.927, 18.775], [5.054, 10.14, 15.254], [2.049, 2.529, 16.0], [6.323, 1.502, 14.245]]}, "run_times": ["melt and quench of 2 cells with the learned potential PET-MAD, 64 runs (174 atoms): 2,159 to 5,844 s each on 4 vCPUs (AMD EPYC, Intel Xeon).", "r²SCAN relaxation, 128 runs (174 atoms): 508 to 2,954 s each on 16 vCPUs (AMD EPYC, Intel Xeon).", "HSE06 single point, 4 runs (174 atoms): 959 to 1,443 s each on 16 vCPUs (AMD EPYC)."]}